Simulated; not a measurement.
{"formula": "CeS2", "space_group": "Pnma", "property": "lattice thermal conductivity", "of": {"temperature_K": 600}, "method": {"name": "the phonons' Boltzmann equation with three-phonon, four-phonon and isotope scattering but none by electrons or spins, and wave-like tunnelling between branches, on forces from r²SCAN", "program": "The DFT code, phono3py 4.13 and FourPhonon 1.3, with our own scripts for the force constants", "known_error": "In our test of r²SCAN near 300 K on 7 crystals with such strongly damped phonons, it was typically a factor of 1.4 from the measured value, and mostly too low. None of those was a metal or a magnet, or held hydrogen."}, "notes": ["The conductivity is a mean over directions, for the perfect lattice as it is at 0 K, whether or not that survives to this temperature.", "The force constants were fitted to the forces in 58 randomly displaced supercells, without the long-range forces of Born charges, which need a gap.", "The forces are those of the ferromagnetic state that was calculated, at 0 K. Heat that the spins carry is left out, and so is their scattering of phonons. That scattering would lower the lattice's part, above all where the spins are disordered.", "In r²SCAN the crystal has no gap, or one of under 0.1 eV. Heat that electrons carry, which is most of a good metal's, is left out, and so is their scattering of phonons. In our test, InAs, InSb and black phosphorus, whose calculated gaps are under 0.1 eV, came within 13% of their measured conductivities. Cu, TiC and θ-TaN came within 15% of the lattice's part in published calculations that have that scattering, but W was 4 times as high. Al was about 2 to 3.5 times as high as published even without it. TiN, HfN, TaC and NbC, which were checked for their high values, were 4 to 9 times as high as published lattice parts.", "The strongest bonds set the cubic forces' share, which says little of a loosely held atom.", "The carriers' medians are weighted by the heat that each mode carries, and that of the free path needn't be the product of the other two. These medians follow whichever modes still carry the heat, so more scattering can raise them.", "Branches are counted from the lowest at each wavevector.", "The phonons' mesh has 273 wavevectors, and a listed mode's share of the heat is that of all its equivalent wavevectors together. The modes nearest Γ also stand for the longer waves that the mesh misses, so their shares, and those of the lowest frequencies, depend on the mesh.", "Tunnelling between branches is in the conductivity, and is left out of the shares of the heat and of the medians.", "An element's sites are numbered in the order in which the structure lists them.", "The heat capacity and the diffusivity too are the vibrations' alone.", "The supercells' electrons are smeared by 0.2 eV, which weakens any anomaly that comes from the Fermi surface.", "Wavevectors q are in the reciprocal axes of the conventional cell.", "The remaining notes are on the crystal's structure and ground state.", "r²SCAN leaves the 4f electron of trivalent Ce at the Fermi level, which can make an insulator a metal. A partly filled 4f shell has several states in r²SCAN, and a calculation can end in one that is up to 0.1 eV per atom above the lowest.", "r²SCAN can give a metal moments that are too large, or that the real one lacks, and can choose the wrong order."], "caution": "Some of these results are doubtful; see the notes after them.", "values": {"conductivity_W_per_m_K": 1.4, "conductivity_by_axis_W_per_m_K": {"a": 1.5, "b": 1.2, "c": 1.6}, "isotopically_pure_conductivity_W_per_m_K": 1.4, "conductivity_in_100_nm_grains_W_per_m_K": 1.2, "conductivity_by_axis_within_one_100_nm_grain_W_per_m_K": {"a": 1.3, "b": 1.0, "c": 1.4}, "frequency_below_which_heat_is_carried_in_100_nm_grains_cm-1": {"50%": 60, "90%": 133}, "percent_of_heat_by_the_lowest_three_branches_in_100_nm_grains": 43, "lattice_thermal_diffusivity_mm2_per_s": 0.8, "isochoric_heat_capacity_MJ_per_m3_K": 1.8, "heat_carriers": {"median_free_path_nm": 10, "median_speed_km_per_s": 2.5, "median_lifetime_ps": 4.1, "percent_of_heat_capacity_that_carries_half_the_heat": 1.1}, "frequency_below_which_heat_is_carried_cm-1": {"50%": 51, "90%": 126}, "percent_of_heat_by_frequency_cm-1": {"0 to 40": 33, "40 to 60": 24, "60 to 80": 15, "80 to 100": 9, "100 to 120": 6, "120 to 140": 6, "140 to 160": 1, "160 to 180": 1, "over 180": 4}, "percent_of_heat_by_branch": {"1": 17, "2": 19, "3": 13, "4": 6, "5": 11, "6": 3, "7 to 72": 31}, "modes_that_carry_the_most_heat": [{"branch": 3, "at": "q = (1/7, 0, 0)", "equivalent_wavevectors": 2, "frequency_cm-1": 29, "speed_km_per_s": 4.8, "lifetime_ps": 19, "percent_of_heat": 3.5}, {"branch": 3, "at": "q = (0, 0, 1/13)", "equivalent_wavevectors": 2, "frequency_cm-1": 29, "speed_km_per_s": 4.6, "lifetime_ps": 17, "percent_of_heat": 3.0}, {"branch": 5, "at": "q = (0, 1/3, 0)", "equivalent_wavevectors": 2, "frequency_cm-1": 36, "speed_km_per_s": 4.5, "lifetime_ps": 14, "percent_of_heat": 2.8}, {"branch": 5, "at": "q = (0, 1/3, 1/13)", "equivalent_wavevectors": 4, "frequency_cm-1": 44, "speed_km_per_s": 4.6, "lifetime_ps": 6.9, "percent_of_heat": 2.3}, {"branch": 2, "at": "q = (1/7, 0, 1/13)", "equivalent_wavevectors": 4, "frequency_cm-1": 23, "speed_km_per_s": 2.7, "lifetime_ps": 22, "percent_of_heat": 2.2}, {"branch": 1, "at": "q = (1/7, 1/3, 1/13)", "equivalent_wavevectors": 8, "frequency_cm-1": 29, "speed_km_per_s": 2.6, "lifetime_ps": 12, "percent_of_heat": 2.2}, {"branch": 2, "at": "q = (1/7, 1/3, 0)", "equivalent_wavevectors": 4, "frequency_cm-1": 28, "speed_km_per_s": 3.0, "lifetime_ps": 15, "percent_of_heat": 2.0}, {"branch": 5, "at": "q = (1/7, 1/3, 1/13)", "equivalent_wavevectors": 8, "frequency_cm-1": 51, "speed_km_per_s": 4.2, "lifetime_ps": 4.3, "percent_of_heat": 2.0}], "heat_capacity_weighted_anharmonic_linewidth_percent_of_frequency": 4.2, "cubic_forces_at_classical_thermal_displacements_percent_of_harmonic": 24, "four_phonon_percent_of_heat_carrying_phonons_scattering": 9, "tunnelling_percent_of_conductivity": 16}, "structure": {"cell": {"a": 8.08, "b": 16.289, "c": 4.106}, "sites": [["Ce", "8d", 0.1293, 0.1115, 0.2197], ["S", "4c", 0.1018, 0.25, 0.6612], ["S", "4c", 0.3937, 0.25, 0.1459], ["S", "8d", 0.1252, 0.5671, 0.241]], "relaxed_in": "r²SCAN", "starting_structure": "a calculated one from the Materials Project"}, "ground_state": {"method": "r²SCAN", "program": "dft", "energy_above_hull_meV_per_atom": 7, "magnetic_order": "ferromagnetic", "kind_of_order_is_decided_in_this_method": false}, "notes_on_the_results": {"notes": ["The conductivity would be 8% higher without four-phonon scattering, and unchanged in the relaxation-time approximation.", "Our own correction for the longest sound waves, which phono3py's mesh samples poorly, gives 11% of the conductivity.", "The grains' walls are taken to scatter every phonon. The conductivity in grains includes 0.23 W/(m K) of tunnelling, which was calculated again with the walls' scattering added to the modes' widths. The values by axis within one grain include tunnelling.", "Tunnelling isn't calculated again for the mean values without four-phonon scattering and with one isotope of each element, but is held at 0.23 W/(m K).", "By the fitted force constants, the lowest optical mode at Γ is 43 cm⁻¹, moving the atoms mostly along c, with 84% of its kinetic energy on Ce and 16% on S (15% on S3); and the lowest mode of the waves that double the cell, at q = (0, 1/2, 0), is 25 cm⁻¹, moving the atoms mostly along c, with 72% of its kinetic energy on Ce and 28% on S (15% on S3). Under 40 cm⁻¹ the fit can be off by tens of cm⁻¹, and can hide a weak instability. A mode can be low because its atoms are heavy, so these shares needn't show which atom is held most loosely.", "At 600 K its phonons are strongly damped. Heat then also shifts their frequencies, which is left out, and can change the value by a third or more.", "The fitted force constants give no imaginary phonon.", "Its stability wasn't tested further by a spectrum from frozen waves.", "The remaining notes are on the crystal's structure and ground state.", "The magnetic order is undecided, since the lowest states are too close to rank with confidence.", "The ground state's bands, in r²SCAN, touch or overlap only slightly, and that functional can close a real gap."]}, "run_times": {"this_property": ["Drawing of randomly displaced supercells: 1 s on 4 vCPUs (Intel Xeon).", "r²SCAN single point, 60 runs (spin-polarised): from 4.7 min (72 atoms, 18 k-points) to 51 min (120 atoms, 12 k-points) on 16 vCPUs, summing to 21 h.", "r²SCAN single point, 2 runs (spin-polarised): 10 min (96 atoms, 24 k-points) and 30 min (120 atoms, 18 k-points) on 32 vCPUs (Intel Xeon).", "phono3py and FourPhonon, phonon Boltzmann transport with three-phonon scattering and randomly sampled four-phonon processes, after a fit of force constants to given forces (24 atoms, 273 three-phonon q-points): 4.4 min on 16 vCPUs (AMD EPYC).", "Together these used 359 vCPU-hours."]}}